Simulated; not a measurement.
{"formula": "CaCu6Ga6", "space_group": "Immm", "property": "relaxed structure and formation energy", "method": {"name": "r²SCAN", "program": "dft", "known_error": "On alloys and other crystals with few anions or none in our tests, it missed measured formation enthalpies by 0.05 eV per atom and volumes by 1.5% on average. Its competing phases and elements may have used any of our builds. Put on one zero, their energies agreed within 0.13 meV per atom in nine of ten, but about one magnetic run in fifty ended in another state."}, "notes": ["A learned potential took the relaxation's first steps, and DFT finished it. No distortion of lower symmetry was looked for, except any that an order of spins or orbitals brings, so the crystal may be unstable against one.", "The hull is built from a list of measured and predicted phases of these elements, in the same method. Most of those were relaxed by a learned potential and then loosely by DFT, which in a few left the potential's cell as it was.", "In our tests the cohesive energies of 22 transition metals missed by 0.4 eV per atom on average, and a compound carries its elements' errors in proportion.", "The states at the Fermi level are averaged over about 0.1 eV.", "A label such as Cu1 counts that element's sites, in the structure's order.", "The formation energy is relative to fcc Ca, fcc Cu and α-Ga.", "Our list of phases has no other structure of this formula, so none was compared."], "structure": {"cell": {"a": 5.063, "b": 8.508, "c": 8.679}, "sites": [["Ca", "2a", 0, 0, 0], ["Cu", "4h", 0, 0.2651, 0.5], ["Cu", "8k", 0.25, 0.25, 0.25], ["Ga", "4g", 0, 0.3474, 0], ["Ga", "4i", 0, 0, 0.3489], ["Ga", "4j", 0.5, 0, 0.1975]], "relaxed_in": "r²SCAN", "before_relaxation": {"source": "a calculated one from the Alexandria database", "space_group": "Immm", "cell": {"a": 5.159, "b": 8.598, "c": 8.779}, "sites": [["Ca", "2a", 0, 0, 0], ["Cu", "4h", 0, 0.2667, 0.5], ["Cu", "8k", 0.25, 0.25, 0.25], ["Ga", "4g", 0, 0.3476, 0], ["Ga", "4i", 0, 0, 0.3493], ["Ga", "4j", 0.5, 0, 0.1957]]}}, "values": {"formation_energy_eV_per_atom": -0.243, "energy_above_hull_meV_per_atom": 0, "cohesive_energy_eV_per_atom": 3.51, "band_gap_eV": 0.0, "states_at_fermi_level_per_eV_per_atom": 0.29, "unenhanced_sommerfeld_coefficient_mJ_per_K2_per_mol_of_atoms": 0.69, "density_g_per_cm3": 7.46, "volume_Å3_per_atom": 14.38, "magnetic_order": "none", "dimensions_of_bonding": 3, "is_polar": false, "nearest_neighbours_Å": {"Cu–Cu": 2.52, "Cu–Ga": 2.52, "Ga–Ga": 2.6, "Ca–Ga": 2.96}, "neighbours": {"Ca": "8 Ga (2 at 2.96, 2 at 3.03 and 4 at 3.06 Å) and 12 Cu (4 at 3.23 and 8 at 3.29 Å)", "Cu1": "4 Cu at 2.52 Å, 6 Ga (2 at 2.61, 2 at 2.63 and 2 at 2.71 Å) and 2 Ca at 3.23 Å [distorted icosahedron]", "Cu2": "4 Cu (2 at 2.52 and 2 at 2.53 Å), 6 Ga (2 at 2.52, 2 at 2.62 and 2 at 2.65 Å) and 2 Ca at 3.29 Å [icosahedron]", "Ga1": "7 Ga (1 at 2.60, 2 at 2.93 and 4 at 3.13 Å), 6 Cu (4 at 2.65 and 2 at 2.71 Å) and 1 Ca at 2.96 Å", "Ga2": "6 Cu (2 at 2.61 and 4 at 2.62 Å), 7 Ga (1 at 2.62, 2 at 2.85 and 4 at 3.13 Å) and 1 Ca at 3.03 Å", "Ga3": "6 Cu (4 at 2.52 and 2 at 2.63 Å), 4 Ga (2 at 2.85 and 2 at 2.93 Å) and 2 Ca at 3.06 Å"}, "lowest_mixture_of_other_formulas": [{"formula": "Cu9Ga4", "space_group": "P-43m", "share_of_atoms": 0.587, "formation_energy_eV_per_atom": -0.118, "structure_is_from": "the Materials Project"}, {"formula": "Ca2CuGa7", "space_group": "P4mm", "share_of_atoms": 0.385, "formation_energy_eV_per_atom": -0.433, "structure_is_by_analogy": true}, {"formula": "Cu10Ga7", "space_group": "C2/m", "share_of_atoms": 0.028, "formation_energy_eV_per_atom": -0.121, "structure_is_by_analogy": true}], "energy_above_that_mixture_meV_per_atom": -4}, "notes_on_the_results": {"notes": ["The relaxed crystal is itself among the listed phases, one from Alexandria.", "No lower state came from starting with parallel spins."]}, "run_times": {"relaxation_and_ground_state": ["The learned potential PET-MAD, first guess at the structure, which DFT may not use (13 atoms): 13 s on 4 vCPUs (AMD EPYC).", "r²SCAN single point, 5 runs (13 atoms): from 10 s (180 k-points, light settings) to 35 s (45 k-points, spin-polarised) on 4 vCPUs, summing to 1.9 min.", "r²SCAN relaxation, 2 runs (13 atoms, 5 steps): 24 s (256 k-points) and 33 s (500 k-points) on 4 vCPUs (AMD EPYC 9R45).", "r²SCAN single point with band energies (13 atoms, 256 k-points, bands at 228 k-points): 25 s on 4 vCPUs (AMD EPYC 9R05).", "Together these used 14 vCPU-minutes."]}}